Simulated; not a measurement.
{"formula": "LuAl3(BO3)4", "space_group": "R32", "property": "spin–orbit splittings at the band edges", "method": {"name": "r²SCAN with spin–orbit coupling", "program": "dft", "known_error": "In our tests on 11 semiconductors with no atom heavier than tellurium, r²SCAN's split-off energies were typically 5% under the measured ones (in Carrier and Wei, arXiv:cond-mat/0403409), while its gaps are usually too narrow, and its spin splittings have had only one test against measurement (Sakano et al., arXiv:1205.3005)."}, "notes": ["The bands, and so the gap, were made self-consistent with spin–orbit coupling, with no atom moved.", "r²SCAN puts lutetium's filled 4f level too high, so it may form the valence top here or mix into it, where a real crystal's doesn't.", "Coordinates of k are in the reciprocal axes of the conventional cell.", "The remaining notes are on the crystal's structure and ground state.", "The gap in r²SCAN is typically 20 to 30% too narrow, by our tests."], "values": {"r²SCAN_gap_without_the_coupling_eV": 6.44, "r²SCAN_gap_with_the_coupling_eV": 6.43, "valence_top_at": "zone-boundary point k = (0.5, 0.5, 0)", "conduction_bottom_at": "near k = (0, 0, 0.59)", "valence_spin_splitting_meV": 0, "valence_spin_splitting_coefficient_α_eV_Å": "under 0.05", "conduction_spin_splitting_meV": 2}, "structure": {"cell": {"a": 9.263, "c": 7.187}, "sites": [["Lu", "3a", 0, 0, 0], ["Al", "9d", 0.4445, 0, 0], ["B", "3b", 0, 0, 0.5], ["B", "9e", 0.556, 0, 0.5], ["O", "9e", 0.1488, 0, 0.5], ["O", "9e", 0.4079, 0, 0.5], ["O", "18f", 0.0326, 0.8173, 0.186]], "relaxed_in": "r²SCAN", "starting_structure": "a guess, made by putting other elements into another crystal's structure, and relaxing or resizing it with learned potentials"}, "ground_state": {"method": "r²SCAN", "program": "dft", "energy_above_hull_meV_per_atom": 0, "magnetic_order": "none"}, "notes_on_the_results": {"notes": ["Without the coupling, neither edge is a threefold level that lies clear of the other bands, so no split-off energy is given.", "Spins at the valence edge: the band's two branches lie within 1 meV of each other. Near the zone-boundary point k = (0.5, 0.5, 0) they have no splitting that is linear in k, or one with a coefficient under 0.05 eV Å. The fit gives about 0.019, which is too small to be resolved here.", "Spins at the conduction edge: the band's two branches lie 1.7 meV apart. The edge is a valley away from the k-points at which time reversal makes them meet, so it has no linear coefficient."]}, "run_times": {"this_property": ["r²SCAN+SOC single point with band energies (20 atoms, 4×4×4 k-mesh, with a search for the band edges over many further k-points): 15 s on 16 vCPUs (AMD EPYC)."]}}